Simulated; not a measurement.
{"formula": "NaAsS2", "space_group": "P2_1/c", "property": "relaxed structure and ground state", "method": {"name": "PBE", "program": "VASP 6.6.1", "in_general": "The crystal is relaxed with density functional theory in VASP, a plane-wave PAW code, using PBE, a GGA functional, with spin. DFT starts from a learned potential's guess (PET-MAD or PET-OMat) where that lies near the starting structure, and from the starting structure too where the guess goes far. A few collinear magnetic orders are tried wherever a moment survives, and the relaxation keeps the starting symmetry unless such an order lowers it. All this is at 0 K, for perfectly ordered crystals, without zero-point energy, spin–orbit coupling, a Hubbard U or long-range dispersion forces. VASP gives the energies, forces and stresses, and our own optimiser moves the atoms and the cell, with the stress corrected for the finite cutoff."}, "values": {"volume_Å3_per_atom": 24.76, "density_g_per_cm3": 2.72, "formation_energy_eV_per_atom": -0.612, "band_gap_eV": 1.32, "least_direct_gap_eV": 1.32, "magnetic_order": "none"}, "structure": {"cell": {"a": 5.982, "b": 11.737, "c": 5.643, "beta": 88.99}, "sites": [["Na", "4e", -0.012, 0.1253, 0.2576], ["As", "4e", 0.4294, 0.1458, 0.7308], ["S", "4e", 0.0646, 0.1262, 0.7564], ["S", "4e", 0.5066, 0.6607, 0.1834]], "relaxed_in": "PBE", "starting_structure": "a measured one from the Crystallography Open Database", "before_relaxation": {"space_group": "P2_1/c", "cell": {"a": 5.859, "b": 11.291, "c": 5.569, "beta": 92.95}, "sites": [["Na", "4e", 0.0095, 0.1246, 0.2687], ["As", "4e", 0.4606, 0.1416, 0.7779], ["S", "4e", 0.0922, 0.1242, 0.7753], ["S", "4e", 0.4768, 0.6607, 0.1303]]}}, "measured": ["Measured at an unlisted temperature: a = 5.859 Å, b = 11.291 Å, c = 5.569 Å and β = 92.95° (Palazzi and Jaulmes, Acta Crystallographica B 33, 908, 1977; COD 2107325). The relaxed volume is 7.7% larger. In the measured cell, the relaxed fractional coordinates put every atom within 0.34 Å of its measured place."], "notes_on_the_results": {"notes": ["Relaxed NaAsS₂: space group P2_1/c, 16 atoms in the primitive cell, 24.76 Å³ per atom, 2.72 g/cm³", "Neighbours: Na has 6 S at 2.86 to 3.08 Å [NaS₆ octahedron, angles 73 to 104°]. As has 3 S (1 at 2.20, 1 at 2.35 and 1 at 2.37 Å) [AsS₃ trigonal pyramid]. S1 has 1 As at 2.20 Å and 4 Na (2 at 2.86, 1 at 2.95 and 1 at 2.97 Å). S2 has 2 As at 2.35 and 2.37 Å (104° apart) and 2 Na at 3.00 and 3.08 Å.", "DFT ends in this structure both from the starting structure and from a learned potential's guess.", "Formation energy: −0.612 eV per atom, from bcc Na (space group Im-3m), grey As (space group R-3m) and orthorhombic S₈ (space group Fddd).", "Magnetism: no moments survive from a start with parallel spins.", "Band gap (PBE): 1.32 eV, direct, at the zone-boundary point k = (0.5, 0, 0). Here k is in the reciprocal axes of the conventional cell."]}, "run_times": {"this_calculation": ["VASP, PBE single point, 3 runs (16 atoms): from 36 s to 39 s (both of those: 16 k-points, spin-polarised, light settings) on 32 vCPUs (AMD EPYC), summing to 1.9 min.", "The learned potential PET-OMat, finite-difference Hessian to precondition DFT's relaxation, 2 runs (16 atoms): 9 s each on 4 vCPUs (AMD EPYC).", "VASP, PBE relaxation, 2 runs (16 atoms): 87 s (16 k-points, 4 steps) and 2.0 min (8 k-points, 6 steps) on 32 vCPUs (AMD EPYC).", "VASP, PBE single point with band energies (16 atoms, 24 k-points, bands at 57 k-points): 1.8 min on 32 vCPUs (Intel Xeon).", "Together these used 3.8 vCPU-hours."]}}